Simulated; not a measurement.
{"formula": "Zr3Al", "space_group": "Pm-3m", "property": "relaxed structure and ground state", "method": {"name": "LDA", "program": "dft", "in_general": "The crystal is relaxed with density functional theory in a plane-wave PAW code, using LDA, the local density approximation, with spin. DFT starts from a learned potential's guess (PET-MAD or PET-OMat) where that lies near the starting structure, and from the starting structure too where the guess goes far. A few collinear magnetic orders are tried wherever a moment survives, and the relaxation keeps the starting symmetry unless such an order lowers it. All this is at 0 K, for perfectly ordered crystals, without zero-point energy, spin–orbit coupling, a Hubbard U or long-range dispersion forces.", "caveats": ["Its PAW files were made for PBE, and in tests two programs' LDA formation energies typically differed by 0.01 eV per atom, and by 0.02 in oxides."]}, "values": {"volume_Å3_per_atom": 19.73, "density_g_per_cm3": 6.33, "formation_energy_eV_per_atom": -0.32, "band_gap_eV": 0.0, "magnetic_order": "none"}, "structure": {"cell": {"a": 4.29}, "sites": [["Zr", "3c", 0, 0.5, 0.5], ["Al", "1a", 0, 0, 0]], "relaxed_in": "LDA", "starting_structure": "a calculated one from the Materials Project", "before_relaxation": {"space_group": "Pm-3m", "cell": {"a": 4.377}, "sites": [["Zr", "3c", 0, 0.5, 0.5], ["Al", "1a", 0, 0, 0]]}}, "notes_on_the_results": {"notes": ["Relaxed Zr₃Al: space group Pm-3m, 4 atoms in the primitive cell, 19.73 Å³ per atom, 6.33 g/cm³", "Neighbours: Zr has 8 Zr at 3.03 Å and 4 Al at 3.03 Å [cuboctahedron]. Al has 12 Zr at 3.03 Å [cuboctahedron].", "Formation energy: −0.320 eV per atom, from ω-Zr (space group P6/mmm; LDA puts this form 15 meV per atom lower than hcp Zr) and fcc Al (space group Fm-3m).", "Magnetism: no moments. No lower state came from starting with parallel spins.", "Band gap (LDA): none, so it is a metal. The density of states at the Fermi level, averaged over about 0.1 eV, is 0.64 per eV per atom."]}, "run_times": {"this_calculation": ["LDA single point, 4 runs (4 atoms): from 3 s (500 k-points, light settings) to 5 s (108 k-points, spin-polarised) on 4 vCPUs, summing to 16 s.", "LDA relaxation, 2 runs (4 atoms, 4 steps): 4 s (500 k-points) and 7 s (2,916 k-points) on 4 vCPUs (AMD EPYC).", "LDA single point with band energies (4 atoms, 9×9×9 k-mesh, bands at 118 k-points): 5 s on 4 vCPUs (AMD EPYC).", "Together these used 2.1 vCPU-minutes."]}}